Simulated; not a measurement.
{"formula": "Pr5Tl3", "space_group": "I4/mcm", "property": "relaxed structure and formation energy", "method": {"name": "r²SCAN", "program": "our DFT code", "known_error": "On compounds of trivalent lanthanides with 4f in the core in our tests, it missed measured volumes by 1.5% and five formation enthalpies by 0.1 eV per atom on average. Its competing phases and elements may have used any of our builds. Put on one zero, their energies agreed within 0.13 meV per atom in nine of ten, but about one magnetic run in fifty ended in another state."}, "notes": ["A learned potential took the relaxation's first steps, and DFT finished it. No distortion of lower symmetry was looked for, except any that an order of spins or orbitals brings, so the crystal may be unstable against one.", "The values with spin–orbit coupling rest on a further run, with no atom moved and the spins started along c. All the others leave it out. In our tests on six compounds, our DFT code and VASP differed by 0.01 eV per atom on average in the coupling's effect on the formation energy. The coupling's change in the states at the Fermi level is from a coarse mesh of k-points, which in our tests left it up to 0.06 per eV per atom off.", "The hull is built from a list of measured and predicted phases of these elements, in the same method. Most of those were relaxed by a learned potential and then loosely by DFT, which in a few left the potential's cell as it was.", "The states at the Fermi level are averaged over about 0.1 eV.", "A label such as Pr1 counts that element's sites, in the structure's order.", "The formation energy is relative to double hcp Pr and hcp Tl.", "Pr is calculated as trivalent, with its 4f electrons held in the core, so their moment and levels are left out. Its PAW file is pslibrary's, regenerated with an added f projector that was set by agreement with VASP.", "Holding 4f in the core leaves false steps in formation energy from one lanthanide to the next. The energy above the hull mostly cancels these steps. A frozen 4f shell overstates the lanthanides' contraction.", "Its values with spin–orbit coupling are our DFT code's without it, plus the changes that VASP finds in r²SCAN, since our DFT code can't add it with our PAW files that hold 4f electrons in the core."], "caution": "Some of these results are doubtful; see the notes after them.", "structure": {"cell": {"a": 12.682, "c": 6.351}, "sites": [["Pr", "4b", 0, 0.5, 0.25], ["Pr", "16k", 0.0865, 0.2172, 0], ["Tl", "4a", 0, 0, 0.25], ["Tl", "8h", 0.1599, 0.6599, 0]], "relaxed_in": "r²SCAN", "before_relaxation": {"source": "a calculated one from the Materials Project", "space_group": "I4/mcm", "cell": {"a": 12.682, "c": 6.362}, "sites": [["Pr", "4b", 0, 0.5, 0.25], ["Pr", "16k", 0.086, 0.2171, 0], ["Tl", "4a", 0, 0, 0.25], ["Tl", "8h", 0.16, 0.66, 0]]}}, "values": {"formation_energy_eV_per_atom": -0.454, "energy_above_hull_meV_per_atom": 0, "band_gap_eV": 0.0, "states_at_fermi_level_per_eV_per_atom": 0.69, "unenhanced_sommerfeld_coefficient_mJ_per_K2_per_mol_of_atoms": 1.63, "density_g_per_cm3": 8.57, "volume_Å3_per_atom": 31.92, "magnetic_order_without_4f_moments": "ferrimagnetic", "kind_of_order_is_decided_in_this_method": false, "net_moment_without_4f_moments_μB_per_formula_unit": 0.45, "formation_energy_with_spin_orbit_eV_per_atom": -0.488, "band_gap_with_spin_orbit_eV": 0.0, "states_at_fermi_level_with_spin_orbit_per_eV_per_atom": 0.76, "dimensions_of_bonding": 3, "is_polar": false, "nearest_neighbours_Å": {"Pr–Pr": 3.18, "Tl–Tl": 3.18, "Pr–Tl": 3.28}, "neighbours": {"Pr1": "10 Pr (2 at 3.18 and 8 at 4.07 Å) and 4 Tl at 3.28 Å", "Pr2": "6 Tl at 3.30 to 3.66 Å and 9 Pr at 3.52 to 4.19 Å", "Tl1": "2 Tl at 3.18 Å and 8 Pr at 3.36 Å", "Tl2": "10 Pr at 3.28 to 3.66 Å"}, "lowest_mixture_of_other_formulas": [{"formula": "Pr3Tl2", "space_group": "I4/mcm", "share_of_atoms": 0.938, "formation_energy_eV_per_atom": -0.477, "structure_is_by_analogy": true}, {"formula": "Pr", "share_of_atoms": 0.062}], "energy_above_that_mixture_meV_per_atom": -7}, "notes_on_the_results": {"notes": ["Its only moments lie outside the 4f shells of Pr. The real crystal's order would be set by the 4f moments, which are left out.", "In a separate calculation of its elastic constants at 0 K, a strain lowered the structure's energy, so it came out mechanically unstable. These values are for it undistorted.", "Another structure of this formula, one built by analogy with a form of Pr₅Ga₃, in space group P4/ncc, lies 21 meV per atom above the crystal.", "Not all of this formula's structures in our list were calculated, and another may lie nearer to the crystal in energy than the one that is 21 meV per atom higher.", "The relaxed crystal is itself among the listed phases, one from the Materials Project, and the Materials Project or the COD lists a sample in its space group.", "The magnetic order is undecided, since the lowest states are too close to rank with confidence. DFT often gives a metal weak moments, outside its 4f shells, that the real one lacks, so this one's may not be real. In the real crystal, ordered 4f spins can induce such weak moments, and set their order."]}, "run_times": {"relaxation_and_ground_state": ["The learned potential PET-OMat, first guess at the structure, which DFT may not use (16 atoms): 8 s on 4 vCPUs (AMD EPYC).", "Our DFT code, r²SCAN single point, 5 runs (16 atoms): from 19 s (81 k-points, light settings) to 50 s (81 k-points, spin-polarised, light settings) on 4 vCPUs (AMD EPYC), summing to 3.1 min.", "Our DFT code, r²SCAN single point, 5 runs (spin-polarised): from 30 s (32 atoms, 48 k-points, light settings) to 2.8 min (32 atoms, 108 k-points, light settings) on 16 vCPUs (AMD EPYC), summing to 5.6 min.", "Our DFT code, r²SCAN relaxation, 2 runs (16 atoms, 81 k-points): 14 s (4 steps) and 45 s (spin-polarised, 5 steps) on 16 vCPUs (AMD EPYC).", "Our DFT code, r²SCAN single point (16 atoms, 81 k-points, spin-polarised, light settings): 2.5 min on 4 vCPUs (AMD EPYC).", "Our DFT code, r²SCAN single point (32 atoms, 48 k-points, spin-polarised, light settings): 5.0 min on 16 vCPUs (AMD EPYC).", "Our DFT code, r²SCAN single point with band energies (16 atoms, 180 k-points, bands at 82 k-points, spin-polarised): 93 s on 16 vCPUs (AMD EPYC)."]}}